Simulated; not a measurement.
{"formula": "Zr2Rh3Ir3", "space_group": "Pmmm", "property": "plasma frequency and Fermi velocity", "method": {"name": "r²SCAN", "program": "The DFT code and BoltzTraP2 26.3.1", "known_error": "In our tests on 28 metals, its plasma frequencies missed the measured ones by 13% in the median and were mostly too high, most of all in the magnets Fe and FeSn, at 1.7 and 2.6 times the measured."}, "notes": ["BoltzTraP2 interpolated the bands from 13260 irreducible k-points. The sums over the Fermi surface are at 300 K, without spin–orbit coupling. The plasma frequency is Drude's, unscreened. All electrons are taken to have one mean free path λ, which isn't calculated. Correlations that make electrons heavier are left out."], "values": {"plasma_frequency_eV": 5.91, "rms_fermi_velocity_1e5_m_per_s": 5.49, "resistivity_times_mean_free_path_1e-16_ohm_m2": 8.29, "lowest_plasma_frequency_eV": 5.2, "highest_plasma_frequency_eV": 6.39, "resistivity_times_mean_free_path_along_best_axis_1e-16_ohm_m2": 7.25, "resistivity_times_mean_free_path_along_worst_axis_1e-16_ohm_m2": 10.3}, "structure": {"cell": {"a": 3.938, "b": 3.938, "c": 7.901}, "sites": [["Zr", "2q", 0, 0, 0.249], ["Rh", "1b", 0.5, 0, 0], ["Rh", "2t", 0.5, 0.5, 0.25], ["Ir", "1d", 0.5, 0, 0.5], ["Ir", "1e", 0, 0.5, 0], ["Ir", "1g", 0, 0.5, 0.5]], "relaxed_in": "r²SCAN", "starting_structure": "a calculated one from the Alexandria database"}, "ground_state": {"method": "r²SCAN", "program": "dft", "energy_above_hull_meV_per_atom": 0, "magnetic_order": "none"}, "notes_on_the_results": {"notes": ["The plasma frequency is 6.39 eV along a, 6.08 along b and 5.20 along c, with a root mean square of 5.91. On their own k-mesh, these sums have 0.68 states per eV and atom at the Fermi level.", "The resistivity times λ is 7.25 × 10⁻¹⁶ Ω m² along a, 7.90 along b and 10.3 along c, with a harmonic mean of 8.29."]}, "run_times": {"this_property": ["r²SCAN single point with band energies (8 atoms, 392 k-points, bands at 117 k-points): 34 s on 4 vCPUs (Intel Xeon).", "r²SCAN single point with band energies, 25 runs (8 atoms, 392 k-points): from 14 s (bands at 320 k-points) to 40 s (bands at 983 k-points) on 16 vCPUs (Intel Xeon), summing to 10 min.", "BoltzTraP2, band interpolation and Boltzmann transport, 4 runs (8 atoms): from 6 s (10 bands, 117 irreducible k-points) to 32 s (11 bands, 1,872 irreducible k-points) on 4 vCPUs (AMD EPYC), summing to 58 s.", "BoltzTraP2, band interpolation and Boltzmann transport, 2 runs (8 atoms, 11 bands): 1.9 min (4,913 irreducible k-points) and 12 min (13,260 irreducible k-points) on 32 vCPUs.", "Together these used 10 vCPU-hours."]}}